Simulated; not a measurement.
{"formula": "RaPt2S4", "space_group": "P2_1/m", "property": "spin–orbit splittings at the band edges", "method": {"name": "r²SCAN with spin–orbit coupling", "program": "dft", "known_error": "In our tests on 11 semiconductors with no atom heavier than tellurium, r²SCAN's split-off energies were typically 5% under the measured ones (in Carrier and Wei, arXiv:cond-mat/0403409), while its gaps are usually too narrow, and its spin splittings have had only one test against measurement (Sakano et al., arXiv:1205.3005)."}, "notes": ["The bands, and so the gap, were made self-consistent with spin–orbit coupling, with no atom moved.", "The crystal has an inversion, which with time reversal keeps every level twofold, so no band's spins are split.", "Coordinates of k are in the reciprocal axes of the conventional cell.", "The remaining notes are on the crystal's structure and ground state.", "Nearly all the compounds of Ra from which the hull is built are copies of like elements' compounds, so a missing competing phase is likelier than usual.", "The gap in r²SCAN is typically 20 to 30% too narrow, by our tests."], "values": {"r²SCAN_gap_without_the_coupling_eV": 1.45, "r²SCAN_gap_with_the_coupling_eV": 1.45, "valence_top_at": "near k = (0.5, 0.05, 0)", "conduction_bottom_at": "near k = (0.45, 0, −0.41)", "valence_spin_splitting_meV": 0, "valence_spin_splitting_coefficient_α_eV_Å": 0, "conduction_spin_splitting_meV": 0, "conduction_spin_splitting_coefficient_α_eV_Å": 0}, "structure": {"cell": {"a": 6.939, "b": 6.956, "c": 7.227, "beta": 110.5}, "sites": [["Ra", "2e", 0.2737, 0.25, 0.4901], ["Pt", "2a", 0, 0, 0], ["Pt", "2e", 0.5086, 0.25, 0.0057], ["S", "2e", 0.0123, 0.25, 0.7901], ["S", "2e", 0.7829, 0.25, 0.5098], ["S", "4f", 0.3599, 0.4974, 0.1267]], "relaxed_in": "r²SCAN", "starting_structure": "a guess, made by putting other elements into another crystal's structure, with its cell estimated from like compounds, by learned potentials and a fit to DFT's volumes"}, "ground_state": {"method": "r²SCAN", "program": "dft", "energy_above_hull_meV_per_atom": 0, "magnetic_order": "none"}, "notes_on_the_results": {"notes": ["Without the coupling, neither edge is a threefold level that lies clear of the other bands, so no split-off energy is given."]}, "run_times": {"this_property": ["r²SCAN+SOC single point with band energies (14 atoms, 36 k-points, with a search for the band edges over many further k-points): 18 min on 16 vCPUs (Intel Xeon)."]}}